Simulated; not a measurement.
{"formula": "AuOF", "space_group": "R-3", "property": "point defect", "of": {"defect": "S on O's site"}, "method": {"name": "r²SCAN supercell at one k-point, searched from several starting structures in PBEsol, corrected for its size, and set against HSE06's band edges", "program": "VASP 6.6.1, with our DFT code for the band edges and the permittivity, and pydefect 0.10.1 for the correction", "known_error": "This sort of defect wasn't checked systematically, but donors' levels deeper than 0.1 eV were 0.4 eV from measured ones on average, and anion vacancies' 0.6 eV, and localised holes were up to 0.8 eV too deep; formation energies were 0.5 eV off for Schottky and Frenkel pairs, nearly all in halides, and a like calculation of neutral oxygen vacancies was 0.8 eV off."}, "notes": ["Charges from +2 to −2 were calculated, in a supercell of 72 atoms whose images lie 11.3 Å apart. There, at one mean-value k-point, away from Γ, VASP relaxed 13 defect structures with PBEsol, and then, with r²SCAN, the best at each charge that the defect held. A relaxation stops, often at its first step in the second functional, once it is predicted to gain under 4 meV more in the first or 8 meV in the second, and that gain is counted. One that runs out of steps may have up to 50 meV left. The size correction (after Kumagai and Oba) uses a static permittivity of 4.9 to 5.1 by axis.", "The remaining notes are on the crystal's structure and ground state.", "In our tests on compounds of Rh, Ir, Pd, Pt or Au with oxygen or a halogen, the gap in r²SCAN was typically 30 to 50% narrower than HSE06's, which may itself be too wide."], "caution": "Some of these results are doubtful; see the notes after them.", "values": {"host_band_gap_eV": 3.23, "stable_charges": [1, 0], "transition_levels": [{"charges": "+1/0", "above_valence_band_eV": 0.26, "below_conduction_band_eV": 2.97}], "formation_energy_with_fermi_level_at_valence_band_top_eV": {"+1": 3.9, "0": 4.16}, "formation_energy_with_fermi_level_in_mid_gap_eV": 4.16, "growth_for_these_energies": {"chemical_potentials_from_elements_at_0_K_eV": {"S": -4.3, "O": -0.38}, "in_equilibrium_with": ["elemental Au", "solid Au₃F₈ from the Materials Project", "solid SO₂F₂ from the Materials Project"]}, "unpaired_electrons": {"+1": 1, "0": 0}}, "structure": {"cell": {"a": 13.35, "c": 6.239}, "sites": [["Au", "18f", 0.0537, 0.4658, 0.1795], ["O", "18f", 0.0054, 0.5837, 0.1201], ["F", "18f", 0.0725, 0.2136, 0.7899]], "relaxed_in": "r²SCAN", "starting_structure": "a guess, made by putting other elements into another crystal's structure, and relaxing or resizing it with learned potentials"}, "ground_state": {"method": "r²SCAN", "program": "our DFT code", "energy_above_hull_meV_per_atom": 0, "magnetic_order": "none"}, "notes_on_the_results": {"notes": ["Aligned by the mean electrostatic potential, HSE06's valence-band top lies 0.87 eV below r²SCAN's, and its conduction-band bottom 0.53 eV above r²SCAN's, whose gap is 1.83 eV with the supercell's settings. These values leave out spin–orbit coupling, which narrows the ground state's gap by 0.03 eV. Unless it is said below, a deep level stays put while those edges move, so its depth changes by that edge's shift.", "At the level (+1/0) the hole is localised on and around one O (one with 3 Au neighbours). Its energy is taken from the orbital that it empties, in the distorted cell with that orbital filled, since r²SCAN would spread it out, and moves with the valence-band top from r²SCAN to HSE06. In our tests holes that spread this far over their neighbours came out 0.2 to 0.3 eV too deep in a cell of the usual size.", "At a charge of 0, it has 3 Au at 2.26 Å, where O had 3 Au at 1.98 to 2.01 Å, and lies 0.5 Å off the site. At a charge of +1 the defect has the localised hole. 34% of its orbital is on one O, with 39% in all on three Au and 10% on one F nearby. The O's 3 bonds to Au, of 2.01 Å, change by between −0.07 and +0.01 Å. The O moves 0.26 Å relative to those neighbours.", "By these energies the crystal can't form from F₂ and O₂ at 1000 K and 1 bar (−1.09 eV for F and −1.10 eV for O), so the growth that needs the least of those gases is taken, whether or not it is the best.", "The following capture's numbers are only for information, and aren't settled, since the carrier is loosely trapped, and in GaN such a one's emission came out 0.8 eV too low. At a charge of +1 the defect can capture an electron from the conduction-band bottom, which frees 2.97 eV. The atoms then move, by 3.9 amu^½ Å in mass-weighted distance, and give 0.31 eV to phonons, so the emission peaks at 2.66 eV. Of that relaxation, 0.06 eV is the correction for the cell's size, mostly for the ions' polarisation beyond it. The motion and its forces are only those within the cell. By the forces that set off that motion, the phonons' mean energy is 46 meV, and so the Huang–Rhys factor is 6.7. That makes the band 0.28 eV wide at half its height in the cold, and 0.33 eV at 300 K. The two states' parabolas cross 5.7 eV up, which is the classical barrier to capture without light. Any error in HSE06's gap passes into these energies.", "The supercell's shape and volume were held, and the strain around this S reaches its images, so the formation energies may be too high or too low.", "At a charge of +1 the hole is no deeper than so loose a carrier can come out too deep, so it may not be localised at all. An electron that might trap itself beside it wasn't sought. Only the nearest neighbours are listed, so longer bonds may be left out. HSE06 often makes so wide a gap too narrow, by a few tenths of an eV or, in the widest, by over 2 eV, so levels may lie further from one edge or both than is given, and one just inside the true gap may be missed. The edges' error also passes into the formation energies of charged states, and of those with a shallow or localised carrier."]}, "run_times": {"this_property": ["Our DFT code, r²SCAN single point (18 atoms, 32 k-points): 9 s on 4 vCPUs (AMD EPYC).", "Our DFT code, HSE06 single point with band energies (18 atoms, 32 k-points, bands at 2 k-points): 71 s on 16 vCPUs (AMD EPYC).", "Our DFT code, r²SCAN single point with band energies (18 atoms, 80 k-points, bands at 4 k-points): 12 s on 4 vCPUs (AMD EPYC).", "Our DFT code, r²SCAN DFPT Γ-point phonons, permittivity and Born charges with their ground state (18 atoms, 54 k-points, further k-points of its own for the field's response): 44 s on 16 vCPUs (AMD EPYC).", "pydefect, finite-size charge corrections, 16 runs: 2 to 5 s each on 4 vCPUs, summing to 47 s.", "Its runs, timed or not, include those on the perfect crystal, and any on an element, but not those behind its hull of competing phases."]}}